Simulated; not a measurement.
{"formula": "KBaPO4", "space_group": "Pnma", "property": "surface energy and band edges", "of": {"face": "(1 0 1)", "termination": "2 O, with K at 0.20 Å beneath it as cut"}, "method": {"name": "r²SCAN on a slab, with HSE06 for the band edges that are marked so", "program": "dft", "known_error": "In our tests on ten faces, ionisation energies were on average 0.4 eV off in HSE06 and 0.8 in r²SCAN, and up to 1.1 and 1.7 too low (MgO), and seven faces' affinities 0.3 and 0.4 eV off on average, and up to 0.9 and 1.2; the surface energy is untested."}, "notes": ["The band edges are the crystal's own, and leave out the face's states in the gap.", "The cut breaks 25.2 K–O (3.11 to 3.44 Å) and 8.4 Ba–O (2.70 to 2.82 Å) bonds per nm², for the two new faces together.", "The slab is bare and stoichiometric. A learned potential (PET-OMat) chose its cut and starting positions, from which r²SCAN relaxed it, with its middle held. A reconstruction may have been missed.", "The remaining notes are on the crystal's structure and ground state.", "The gap in r²SCAN is typically 20 to 30% too narrow, by our tests."], "caution": "Some of these results are doubtful; see the notes after them.", "structure": {"cell": {"a": 7.713, "b": 5.661, "c": 10.004}, "sites": [["K", "4c", 0.1606, 0.25, 0.0853], ["Ba", "4c", 0.4902, 0.25, 0.8062], ["P", "4c", 0.2362, 0.25, 0.4178], ["O", "4c", 0.0354, 0.25, 0.4152], ["O", "4c", 0.3016, 0.25, 0.5645], ["O", "8d", 0.1966, 0.5261, 0.8467]], "relaxed_in": "r²SCAN", "starting_structure": "a measured one from the Crystallography Open Database", "slab": {"atoms": 84, "thickness_A": 18.3, "surface_cell": {"a": 5.66, "b": 12.63, "gamma": 90.0}}}, "values": {"surface_energy_J_per_m2": 0.59, "ionisation_energy_eV": 5.87, "electron_affinity_eV": -0.04, "ionisation_energy_hse06_eV": 6.68, "electron_affinity_hse06_eV": -0.23, "gap_at_face_eV": 3.78, "filled_surface_states_above_valence_top_eV": 0.77, "empty_surface_states_below_conduction_bottom_eV": 1.36, "tensile_surface_stress_averaged_over_directions_N_per_m": 0.2, "outer_atoms_move_out_from_slab_middle_A": {"O": -0.17}}, "ground_state": {"method": "r²SCAN", "program": "dft", "energy_above_hull_meV_per_atom": 0, "magnetic_order": "none"}, "notes_on_the_results": {"notes": ["The lowest of the face's empty states lies only 1.32 eV under the vacuum level, and so may reach well outside the face."]}, "run_times": {"this_property": ["The learned potential PET-OMat, first guess at the structure, which DFT may not use (28 atoms): 10 s on 4 vCPUs (AMD EPYC).", "The learned potential PET-OMat, screening and relaxations of candidate slabs, 4 runs (at most 128 atoms): from 3.3 min (1 face) to 17 min (13 faces) on 16 vCPUs (AMD EPYC), summing to 32 min.", "r²SCAN relaxation in a fixed cell, 6 runs (cell with vacuum): from 28 s (56 atoms, 9 k-points, 6 steps) to 70 s (84 atoms, 6 k-points, 8 steps) on 16 vCPUs (AMD EPYC), summing to 4.6 min.", "r²SCAN single point, 7 runs (cell with vacuum): from 13 s (56 atoms, 6 k-points) to 46 s (84 atoms, 8 k-points) on 16 vCPUs (AMD EPYC), summing to 3.5 min.", "r²SCAN single point, 5 runs: from 16 s (28 atoms, 36 k-points) to 47 s (56 atoms, 6 k-points, cell with vacuum) on 4 vCPUs (AMD EPYC), summing to 2.2 min.", "r²SCAN single point with band energies, 3 runs (84 atoms, cell with vacuum): from 62 s (8 k-points, bands at 18 k-points) to 1.9 min (12 k-points, bands at 22 k-points) on 16 vCPUs (AMD EPYC), summing to 4.2 min.", "r²SCAN single point with band energies, 2 runs (28 atoms, bands at 1 k-point): 14 s (16 k-points) and 15 s (18 k-points) on 4 vCPUs (AMD EPYC).", "HSE06 single point with band energies (28 atoms, 18 k-points, bands at 1 k-point): 20 s on 16 vCPUs (AMD EPYC).", "HSE06 single point, 3 runs (56 atoms, cell with vacuum): from 46 s (3 k-points) to 81 s (6 k-points) on 16 vCPUs (AMD EPYC), summing to 3.3 min.", "Together these used 13 vCPU-hours.", "These runs were for 3 cuts of its faces together."]}}